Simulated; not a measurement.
{"formula": "Cs2TlAg3Cl6", "space_group": "P4/mmm", "property": "band gap", "method": {"name": "HSE06, without phonons or spin–orbit coupling, but for the values that name the coupling", "program": "dft", "known_error": "In our tests on 80 compounds of Cu or Ag, HSE06 missed the measured gap by 0.35 eV on average, and was usually too narrow."}, "notes": ["The change that spin–orbit coupling makes to the gap is from HSE06 made self-consistent with it.", "In our tests on five halides of Tl or Pb, HSE06's gap with the coupling was 0.4 to 1.0 eV narrower than the measured one."], "caution": "The crystal's structure or ground state is in some doubt; see the notes after the results.", "structure": {"cell": {"a": 5.178, "c": 14.518}, "sites": [["Cs", "2g", 0, 0, 0.2884], ["Tl", "1a", 0, 0, 0], ["Ag", "1d", 0.5, 0.5, 0.5], ["Ag", "2h", 0.5, 0.5, 0.1059], ["Cl", "2h", 0.5, 0.5, 0.3407], ["Cl", "4i", 0, 0.5, 0.1323]], "relaxed_in": "r²SCAN+rVV10", "starting_structure": "a calculated one from the Alexandria database"}, "values": {"band_gap_eV": 1.99, "gap_type": "indirect", "valence_top_at": "A", "conduction_bottom_at": "Γ", "least_direct_gap_eV": 3.25, "least_direct_gap_at": "M", "band_gap_with_spin_orbit_eV": 1.98, "least_direct_gap_with_spin_orbit_eV": 3.24}, "ground_state": {"method": "r²SCAN+rVV10", "program": "dft", "energy_above_hull_meV_per_atom": 83, "band_gap_eV": 1.05, "band_gap_with_spin_orbit_eV": 1.04, "magnetic_order": "none"}, "notes_on_the_results": {"notes": ["The remaining notes are on the crystal's structure and ground state.", "The crystal's relaxation moved far from the starting structure."]}, "run_times": {"this_property": ["HSE06 single point with band energies, 2 runs (12 atoms): 15 s (16 k-points, bands at 1 k-point) and 38 s (36 k-points, bands at 2 k-points) on 16 vCPUs (Intel Xeon).", "HSE06+SOC single point with band energies (12 atoms, 16 k-points, bands at 1 k-point): 64 s on 32 vCPUs (Intel Xeon).", "Together these used 48 vCPU-minutes."]}}